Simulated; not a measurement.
{"molecule": "Bi(vinyl)", "what": "The cross section and rate for the ionisation of vinylbismuth by electrons, with its polarisability, in the gas", "formula": "C2H3Bi", "ligands": {"vinyl": "vinyl"}, "about": "Each species is calculated as one molecule in vacuum, in its lowest form found. Molecules are chosen to fill series, and some have never been made.", "series": ["The ions of M(vinyl), in the gas", "The ions of BiX, in the gas", "The ions of Bi(vinyl)ₙ, in the gas"], "method": {"structure": "The lowest form found of the neutral, a triplet, from starts that the learned potential OrbMol-v2 proposed. It was relaxed in ωB97X-D3(BJ), in PySCF.", "cross_section": "The binary-encounter-Bethe (BEB) model of Kim and Rudd (Phys. Rev. A 50, 3954), a formula with no fitted constant, on the binding and kinetic energies of Hartree–Fock orbitals from PySCF 2.15.1. Those are in def2-TZVP. The level with the largest share (94%) of the orbital that ωB97X-D3(BJ)'s ion lacks is moved to ωB97M-V's vertical ionisation energy, as is any that lies above that, and the others keep Hartree–Fock's energies, which are often too deep. The rates depend strongly on those levels, so they're rougher than the peak. It's the total over all the ions that a collision gives, but leaves out excitation followed by autoionisation. Orbitals of like energies are listed together. Atoms beyond Ne have that basis uncontracted, and SBKJC core potentials, after Huo and Kim (Chem. Phys. Lett. 319, 576). Ionisation from those cores is left out.", "on_G₀W₀'s_levels": "The same sum, on ωB97X-D3(BJ)'s orbitals in that basis, with their binding energies from PySCF's G₀W₀ (density-fitted, by analytic continuation), and with no level moved. Each estimates a band of the photoelectron spectrum, without spin–orbit coupling, though beyond about 20 eV a real band often breaks up into satellites. Levels that DFT puts deeper than 40 eV only keep DFT's energies, and are marked so. A level's make-up is Löwdin's, in the free atoms' orbitals. Each spin has levels of its own, which only roughly stand for the ion's multiplets.", "dipole_and_polarisability": "ωB97M-V without its VV10 term, in PySCF, with all electrons in x2c-TZVPPall and diffuse functions. The polarisability is the electronic part alone, from the dipole in small static fields."}, "checks_against_measurements": ["On 13 measured peak cross sections of main-group molecules (etchants, CO2 and halides of Si, Ga, Ge and Sn), BEB on Hartree–Fock's levels is off by a mean of 1.54 Å² (20.6%), and it misses the limits that were set beforehand (20% in values, 50% in their differences, and 85% of those with the right sign). Its mean signed error is -9.8%, and its largest is 3.71 Å². Its differences between related molecules are 38% off, and 10 of the 11 that are clearly not zero have the right sign. On those 13, BEB on G₀W₀'s levels is off by 22.7%, and misses the limits too. On 7 more (alcohols, oxides of nitrogen and C2H2), which are too few to judge, the two are off by 12.5% and 20.6%, or 16.1% and 19.5% with a rough value for SiMe4.", "The rates, and the cross sections away from the peak, aren't checked.", "On 240 measured photoelectron bands up to 20 eV, of 50 small closed-shell molecules with no metal (matched in order), G₀W₀ is off by a mean of 0.24 eV (1.6%) and at most 1.0 eV, which passes the limit of 3% that was set beforehand. On 58 measured first bands of closed shells, many with heavy atoms, G₀W₀ is off by a mean of 0.15 eV (1.3%) and at most 0.5 eV, which passes the limit of 3% that was set beforehand. Radicals' aren't checked.", "On 16 measured polarisabilities (of hydrides, halides, three metallocenes and OsO4), ωB97M-V is off by a mean of 0.31 Å³ (3.6%), which passes the limit of 6% that was set beforehand, as do its trends. It had no case like this one, so this counts as unchecked."], "vertical_ionisation_energy_eV": {"ωB97M-V": 7.45, "PBE0-D3(BJ)": 7.48, "r²SCAN-D4": 7.55, "B2GP-PLYP-D3(BJ)": 7.39, "CCSD(T)": 7.48}, "Hartree–Fock_orbitals_[binding_eV,kinetic_eV,electrons]": [[8.1, 12.1, 1, "moved to the ionisation energy"], [8.3, 10.0, 1], [10.3, 23.1, 2], [10.6, 25.6, 1], [11.0, 24.3, 1], [14.8, 26.7, 1], [15.1, 30.2, 1], [16.4, 28.8, 1], [16.8, 28.3, 1], [17.9, 18.0, 1], [19.8, 24.0, 1], [21.2, 31.4, 1], [22.0, 20.0, 1], [28.1, 40.2, 2], [305.6, 435.9, 4]], "BEB_cross_section_Å²": {"8 eV": 0.125, "10 eV": 0.888, "12 eV": 2.01, "15 eV": 3.6, "20 eV": 5.78, "30 eV": 8.49, "50 eV": 10.1, "70 eV": 10.0, "100 eV": 9.26, "200 eV": 6.85, "500 eV": 3.82, "1000 eV": 2.27}, "its_peak": {"eV": 57, "Å²": 10.2}, "BEB_rate_coefficient_for_Maxwellian_electrons_m³_per_s": {"kT = 2 eV": {"value": 1e-15, "with_the_methods'_highest_and_lowest_ionisation_energies": [1e-15, 1.1e-15]}, "kT = 3 eV": {"value": 5.5e-15, "with_the_methods'_highest_and_lowest_ionisation_energies": [5.4e-15, 5.6e-15]}, "kT = 5 eV": {"value": 2.5e-14, "with_the_methods'_highest_and_lowest_ionisation_energies": [2.5e-14, 2.5e-14]}, "kT = 10 eV": {"value": 9.6e-14, "with_the_methods'_highest_and_lowest_ionisation_energies": [9.5e-14, 9.6e-14]}}, "on_G₀W₀'s_levels": {"G₀W₀_levels_[binding_eV,kinetic_eV,electrons,make-up]": [[7.8, 12.8, 1, "86% Bi 6p"], [8.1, 10.4, 1, "98% Bi 6p"], [9.9, 24.5, 1, "41% C 2p, 32% Bi 6p"], [10.2, 25.4, 2, "69% C 2p"], [10.6, 25.1, 1, "88% C 2p"], [13.9, 30.8, 2, "57% C 2p, 30% H 1s"], [15.4, 28.4, 2, "62% C 2p, 26% H 1s"], [16.9, 19.1, 1, "45% Bi 6s, 35% C 2p"], [18.1, 28.0, 1, "32% C 2p, 25% H 1s"], [19.0, 27.7, 1, "27% C 2s, 26% C 2p"], [19.5, 17.7, 1, "58% Bi 6s, 20% C 2p"], [24.1, 40.2, 2, "66% C 2s"], [279.6, 435.5, 4, "99% C 1s", "DFT's"]], "BEB_cross_section_Å²": {"8 eV": 0.034, "10 eV": 0.809, "12 eV": 2.01, "15 eV": 3.67, "20 eV": 6.06, "30 eV": 9.02, "50 eV": 10.7, "70 eV": 10.6, "100 eV": 9.82, "200 eV": 7.26, "500 eV": 4.04, "1000 eV": 2.4}, "its_peak": {"eV": 57, "Å²": 10.8}, "BEB_rate_coefficient_for_Maxwellian_electrons_m³_per_s": {"kT = 2 eV": 9.9e-16, "kT = 3 eV": 5.5e-15, "kT = 5 eV": 2.6e-14, "kT = 10 eV": 1e-13}, "agreement": "Its first level, at 7.82 eV, is 1% above ωB97M-V's vertical ionisation energy without its spin–orbit shift. Its peak is 6% above that on Hartree–Fock's levels, and its rate at kT = 3 eV is 1% below theirs."}, "in_ωB97M-V": {"dipole_moment_D": 0.05, "mean_polarisability_Å³": 11.4}, "atoms_in_ωB97X-D3(BJ)_Å": "Bi 0.000 0.000 0.000; C -2.044 1.462 1.865; C -1.123 0.501 1.826; H -2.590 1.697 2.777; H -2.296 2.058 0.991; H -0.912 -0.064 2.731", "run_times": ["ωB97X-D3(BJ) relaxations of a neutral species, with its vibrations, and its single points in four functionals and with spin–orbit coupling, and its ions at that structure, its Hartree–Fock orbitals and its dipole in small fields, in PySCF (6 atoms): 986 s on 4 vCPUs (AMD EPYC).", "ωB97X-D3(BJ) single points of a neutral and its cation, with the neutral's Hartree–Fock orbitals and G0W0 levels, in PySCF (6 atoms): 32 s on 4 vCPUs (AMD EPYC)."]}